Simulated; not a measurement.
{"formula": "BaZnGe", "space_group": "P6_3/mmc", "property": "thermal expansion", "method": {"name": "the quasi-harmonic approximation to first order (Grüneisen's relation), by finite displacements in r²SCAN", "program": "The DFT code for the forces and stresses, with our own scripts for the phonons and their sums", "known_error": "In our test of r²SCAN on 24 metals, mostly elements, the mean coefficient near 300 K was typically 10% from the measured one, and nine in ten were within 27%, while along an axis r²SCAN and PBEsol differed by up to 7 × 10⁻⁶/K in seven metals, and by 17 in a layered one."}, "notes": ["The phonons are frozen waves at 2 special wavevectors, in supercells of up to 24 atoms, with the crystal pulled and pushed by up to 0.8%.", "The modes and the stiffness are kept as at 0 K, so above 300 K a real crystal's coefficient usually rises further than these do.", "The full quasi-harmonic approximation, which lets the crystal soften as it swells, is no surer than the first order. Here the full approximation takes each frequency as a straight line in the strain. In our test on seven cubic crystals, a fifth to a third of its rise over the first-order value came from that simplification.", "In our test, a finer set of wavevectors typically moved the Grüneisen parameter of a group of modes by under 0.1, but by up to 0.4, and its mean frequency by up to 6%.", "The listed modes are at the volume of 0 K, and their Grüneisen parameters are for pressure from all sides. A single mode's is less sure than a group's, above all at a low frequency.", "In a metal the axes are much less sure than their mean.", "Left out are defects, melting and other changes of phase, and any anharmonicity beyond the modes' shift with strain.", "A mean coefficient is over the directions, and at one temperature unless a range is named. The bulk moduli are Reuss's bound. Those at 0 and 300 K are the static lattice's at those temperatures' volumes, so they have only the softening that comes from swelling. The modes are grouped by frequency, and their Grüneisen parameters are weighted by heat capacity. Those, the thermal pressures and any compliances are at the volume of 0 K with zero-point motion, and the mean coefficient is the thermal pressure over three times the modulus there.", "Wavevectors q are in the reciprocal axes of the conventional cell."], "caution": "Some of these results are doubtful; see the notes after them.", "values": {"mean_linear_expansion_at_300_K_1e-6_per_K": 15.0, "expansion_by_axis_at_300_K_1e-6_per_K": {"a": 13.5, "b": 13.5, "c": 17.8}, "thermal_pressure_by_axis_at_300_K_MPa_per_K": {"a": 2.0, "b": 2.0, "c": 2.0}, "compliances_at_0_K_per_TPa": {"S11 + S12": 9.99, "S13": -3.39, "S33": 16.0}, "mean_linear_expansion_by_temperature_1e-6_per_K": {"100 K": 12.0, "200 K": 14.4, "300 K": 15.0, "400 K": 15.2, "500 K": 15.3, "700 K": 15.4, "1000 K": null, "1300 K": null}, "mean_linear_expansion_from_300_to_1000_K_1e-6_per_K": null, "fully_quasi_harmonic_expansion_at_300_K_1e-6_per_K": 16.1, "mean_gruneisen_parameter_at_300_K": 1.37, "mean_frequency_by_third_of_the_modes_cm-1": {"lowest": 67, "middle": 102, "highest": 167}, "gruneisen_parameter_by_third_of_the_modes": {"lowest": 1.2, "middle": 1.4, "highest": 1.6}, "part_of_mean_expansion_by_third_of_the_modes_1e-6_per_K": {"lowest": 4.5, "middle": 5.0, "highest": 5.5}, "thermal_pressure_at_300_K_MPa_per_K": 2.0, "zero_point_swelling_percent_of_volume": 0.39, "volume_at_300_K_Å3_per_atom": 28.03, "density_at_300_K_g_per_cm3": 5.44, "static_bulk_modulus_GPa": 45, "bulk_modulus_at_0_K_GPa": 45, "bulk_modulus_at_300_K_GPa": 43, "heat_capacity_at_constant_pressure_at_300_K_J_per_K_mol_atoms": 24.9, "specific_heat_at_300_K_J_per_g_K": 0.271, "electrons_part_of_heat_capacity_J_per_K_mol_atoms": 0.1, "calculated_wavevectors": [{"at": "q = (1/4, 0, 1/4)", "percent_of_zone": 50.0, "modes_as_cm-1_and_gruneisen_parameter": [[48, 1.2], [48, 1.1], [59, 0.6], [64, 1.5], [78, 1.6], [82, 1.4], [85, 1.3], [91, 1.4], [94, 1.9], [99, 1.7], [110, 1.2], [116, 1.3], [117, 1.1], [121, 1.1], [187, 1.8], [187, 1.59], [189, 1.8], [190, 1.55]]}, {"at": "q = (1/4, 1/4, 1/4)", "percent_of_zone": 50.0, "modes_as_cm-1_and_gruneisen_parameter": [[63, 1.1], [67, 1.8], [70, 1.3], [73, 0.8], [74, 0.8], [82, 1.5], [92, 1.7], [96, 1.8], [104, 1.0], [106, 1.0], [119, 0.9], [124, 1.0], [136, 1.5], [138, 1.5], [172, 1.61], [172, 1.62], [192, 1.85], [192, 1.76]]}]}, "measured": ["Measured: volume 27.68 Å³/atom (diffraction)."], "structure": {"cell": {"a": 4.424, "c": 9.782}, "sites": [["Ba", "2a", 0, 0, 0], ["Zn", "2c", "1/3", "2/3", 0.25], ["Ge", "2d", "1/3", "2/3", 0.75]], "relaxed_in": "r²SCAN", "starting_structure": "a measured one from the Crystallography Open Database"}, "ground_state": {"method": "r²SCAN", "program": "dft", "energy_above_hull_meV_per_atom": 0, "magnetic_order": "none"}, "notes_on_the_results": {"notes": ["The wavevectors were chosen by the learned potentials PET-OMAD and PET-MAD, which give 18.6 and 13.6 × 10⁻⁶/K for the mean coefficient at 300 K, on structures that the potentials relaxed and DFT didn't. In our tests such a set typically missed a denser one's mean coefficient by 1%, and one time in ten by 4%, and an axis by three times as much.", "By 1000 K its length along an axis has changed by over 1.7%, beyond which this first-order theory isn't trusted. At face value, and if the crystal stays solid, its mean coefficients in 10⁻⁶/K are 15.5 at 1000 K, 15.5 at 1300 K and an average of 15.3 from 300 to 1000 K, none of which is counted as a result.", "No mode at these wavevectors has a negative Grüneisen parameter.", "In DFT the crystal has no imaginary mode at the wavevectors that were calculated for these numbers, near the volume that zero-point motion gives it. The electrons are smeared by 0.25 eV, which can hide an instability that comes from states near the Fermi level. The crystal is stable throughout the zone in the learned potentials PET-OMAD, PET-MAD and PET-OMat, on structures that the potentials relaxed and DFT didn't.", "A separate calculation of its harmonic spectrum, by frozen waves, found no imaginary mode at its own wavevectors."]}, "run_times": {"this_property": ["The learned potential PET-OMAD, relaxation, and quasi-harmonic phonons in supercells (6-atom unit cell): 68 s on 4 vCPUs (AMD EPYC).", "The learned potential PET-MAD, relaxation, and quasi-harmonic phonons in supercells (6-atom unit cell): 85 s on 4 vCPUs (AMD EPYC).", "The learned potential PET-OMat, relaxation, and quasi-harmonic phonons in supercells (6-atom unit cell): 66 s on 4 vCPUs (AMD EPYC).", "r²SCAN single point, 10 runs (6 atoms, 605 k-points): 14 to 19 s each on 4 vCPUs (AMD EPYC), summing to 2.7 min.", "r²SCAN single point, 44 runs (24 atoms, 48 k-points): 18 to 44 s each on 16 vCPUs (AMD EPYC), summing to 24 min.", "Together these used 6.8 vCPU-hours."]}}